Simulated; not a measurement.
{"formula": "InV6Se8", "space_group": "P-1", "property": "refractive index and optical absorption", "method": {"name": "r²SCAN by independent particles, moved to HSE06's gap, without excitons, local fields, phonons or spin–orbit coupling", "program": "dft", "known_error": "We have no test on magnets, and in our tests on 54 other crystals with direct gaps over 1.2 eV, it missed the refractive index measured below the gap by 3% on average."}, "notes": ["Spin–orbit coupling, which is left out, may change the gap and this spectrum.", "HSE06 can open a false gap in a magnetic chalcogenide, pnictide or intermetallic compound of V, Cr, Fe, Co or Ni that is really a metal, or make a real gap far too wide: in one of our tests three times the measured one.", "The onsets share the error of HSE06's gap. In our tests on 44 magnetic insulators of 3d metals, HSE06 missed the measured gap, mostly an edge of absorption, by 0.7 eV on average, and was usually too wide.", "The remaining notes are on the crystal's structure and ground state.", "A non-collinear magnetic order, of which none was calculated, may be lower.", "r²SCAN can choose the wrong magnetic order, or give one to a crystal that really has none."], "caution": "Some of these results are doubtful; see the notes after them.", "structure": {"cell": {"a": 3.666, "b": 9.735, "c": 9.784, "alpha": 119.62, "beta": 90.22, "gamma": 90.6}, "sites": [["In", "1a", 0, 0, 0], ["V", "2i", 0.2392, 0.49, 0.3609], ["V", "2i", 0.243, 0.6373, 0.124], ["V", "2i", 0.2586, 0.8734, 0.5162], ["Se", "2i", 0.2468, 0.9518, 0.3018], ["Se", "2i", 0.2515, 0.3472, 0.0471], ["Se", "2i", 0.2536, 0.3317, 0.6671], ["Se", "2i", 0.2563, 0.6968, 0.6523]], "relaxed_in": "r²SCAN", "starting_structure": "a calculated one, made by putting other elements into a structure from the Materials Project or the Crystallography Open Database and relaxing it with the learned potential PET-OMat"}, "values": {"refractive_index_at_long_wavelengths": 3.57, "electronic_permittivity": 12.7, "refractive_index_at_589_nm": 3.76, "refractive_index_at_589_nm_by_polarisation": {"at 44° from c": 3.43, "at 14° from b": 3.87, "at 20° from a": 3.98}, "birefringence_at_long_wavelengths": 0.313, "birefringence_at_589_nm": 0.555, "abbe_number": null, "onset_of_direct_absorption_at_1_per_μm_eV": 1.0, "onset_above_band_gap_eV": 0.14, "onset_of_direct_absorption_at_10_per_μm_eV": 1.35, "direct_absorption_at_589_nm_per_μm": 26, "efficiency_of_an_ideal_solar_cell_0.5_μm_thick_by_direct_absorption_percent": 25.5}, "ground_state": {"method": "r²SCAN", "program": "dft", "energy_above_hull_meV_per_atom": 53, "magnetic_order": "antiferromagnetic"}, "notes_on_the_results": {"notes": ["Every transition is moved up by 0.73 eV, which makes the least direct gap 0.98 eV, as in HSE06. The band gap in HSE06 is 0.86 eV, and without phonons nothing is absorbed between the two.", "The transition across r²SCAN's least direct gap is weak: its Kane energy 2|p|²/m is 0.02 eV, as a mean over polarisations. The first transition at that point whose mean Kane energy is 1 eV or more lies 2.28 eV higher.", "Some polarisation reaches 1 per μm at 0.98 eV, and at 1.10 eV all of them do, a spread of 0.12 eV. The first polarisation lies at 22° from a and the last at 51° from c, 87° apart.", "Up to 8 eV, the mean ε₂, smoothed by 0.1 eV, has peaks of 9.2 at 2.3 eV and 12 at 4.2 eV.", "Light of 589 nm lies above the direct gap, so the index there is the real part of a complex one, which we haven't tested and which can change fast with the wavelength. The mean index doesn't rise from 656 nm to 486, where it is 3.61 and 3.25, so it has no Abbe number.", "Sunlight (AM1.5G) offers 52.1 mA/cm² above the band gap of 0.86 eV, of which a film 500 nm thick on a mirror, with no reflection at its front, absorbs 48.0 by direct transitions. With only the radiative loss of a perfect absorber with that gap, a film's efficiency would be 25.5%. That is as uncertain as the absorption near the edge.", "The shift exceeds the gap that it corrects, so the strength of the absorption near the edge is uncertain. Where that absorption is strong, the index is uncertain too, even at long wavelengths. In a magnet one shift for all transitions is crude, and those within an ion's own shell, which colour many such crystals, are missing.", "The remaining notes are on the crystal's structure and ground state.", "The crystal's relaxation began in space group P-6 with 15 atoms in the primitive cell, and didn't keep that symmetry.", "Calculated moments can open a gap as narrow as this crystal's in one that is really a metal, as r²SCAN's do in TaSe₂, though a real gap may also be wider."]}, "run_times": {"this_property": ["HSE06 single point with band energies, 3 runs (30 atoms, 12 k-points, bands at 7 k-points, spin-polarised): 2.0 to 5.0 min each on 32 vCPUs, summing to 12 min.", "PBEsol+U single point, 2 runs (30 atoms, 8 k-points, spin-polarised): 19 to 25 s each on 4 vCPUs.", "PBEsol+U search for the lowest filling of the orbitals (30 atoms, 8 k-points, spin-polarised, light settings): 98 s on 16 vCPUs (AMD EPYC).", "r²SCAN single point with independent-particle optics (30 atoms, 72 k-points, 36-point k-mesh for the optics, 395 bands, k·p interpolation between the k-points, spin-polarised): 3.9 min on 16 vCPUs (AMD EPYC).", "r²SCAN single point with independent-particle optics (30 atoms, 72 k-points, 1 k-point for the optics, 97 empty bands, spin-polarised): 3.6 min on 16 vCPUs (AMD EPYC).", "Together these used 8.9 vCPU-hours."]}}